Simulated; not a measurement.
{"formula": "EuGe3", "space_group": "P6_3/mmc", "property": "magnetic moments under pressure", "method": {"name": "r²SCAN, from cells of slightly less and more volume with the shape and atoms relaxed, at 0 K", "program": "dft", "known_error": "In our tests of r²SCAN on three strongly magnetic metals, the net moment's fall with pressure was within 12% of the measured one in two of them, but three times too small in YFe₂, and in 29 crystals whose d ln m/d ln V was 1 or more, another meta-GGA found no magnetic order in half, and typically differed by a factor of two in the rest."}, "notes": ["The remaining notes are on the crystal's structure and ground state.", "r²SCAN puts Eu's filled 4f levels too high, which narrows the gap of a compound of divalent Eu or closes it, and its volume can be 5% too small.", "r²SCAN can choose the wrong magnetic order in a metal."], "caution": "The crystal's structure or ground state is in some doubt; see the notes after the results.", "structure": {"cell": {"a": 6.347, "c": 4.985}, "sites": [["Eu", "2c", "1/3", "2/3", 0.25], ["Ge", "6h", 0.8616, 0.7232, 0.25]], "relaxed_in": "r²SCAN", "starting_structure": "a calculated one from the Materials Project"}, "values": {"log_moment_slope_with_log_volume": 0.03, "hydrostatic_bulk_modulus_GPa": 48.4}, "ground_state": {"method": "r²SCAN", "program": "dft", "energy_above_hull_meV_per_atom": 98, "magnetic_order": "antiferromagnetic"}, "notes_on_the_results": {"notes": ["With 2% less and more volume (steps of 0.02 in ln V), and the shape and atoms relaxed, in the same magnetic order, the pressure changes by +1.01 and −0.93 GPa, which is a bulk modulus of 48.4 GPa. Each 1% of volume changes a by 0.31% and c by 0.38%.", "The integral of the spin density's size, which is 1.78 μB per atom, changes by −0.06% when squeezed and by +0.06% when stretched, so d ln m/d ln V is 0.03.", "The remaining notes are on the crystal's structure and ground state.", "Learned potentials relaxed some other structures of this formula and put them higher, and DFT didn't calculate them, so one may still be lower."]}, "run_times": {"this_property": ["r²SCAN relaxation in a fixed cell, 8 runs (16 atoms, 252 k-points, spin-polarised): from 32 s (2 steps) to 50 s (4 steps) on 16 vCPUs (AMD EPYC), summing to 5.5 min."]}}